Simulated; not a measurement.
{"material": "amorphous Hf₇₇Si₁₅Zr₈ oxynitride with 22% N", "nominal_atomic_percent": {"Hf": 27.48, "N": 14.15, "O": 50.16, "Si": 5.35, "Zr": 2.86}, "how_its_cells_were_made": "The learned potential PET-MAD-S 1.6 cooled 6 melts of about 99 atoms (starting temperature 4300 to 4500 K) at 95 to 98 K/ps, with its pressure corrected to DFT's, to 45% of their starting temperature, and then to 300 K in a few ps. VASP, in r²SCAN+rVV10 without spin, then relaxed each glass's atoms and volume at 0 K. Springs kept the hot anions from pairing. So fast a quench leaves more disorder than a real glass has, and the composition may really crystallise or unmix.", "cell": "Number 4 of 6. One cell's values scatter about the glass's.", "atoms_in_the_cell": {"Hf": 27, "N": 14, "O": 49, "Si": 5, "Zr": 3}, "structure": {"method": "A learned potential's quench, last relaxed in r²SCAN+rVV10 by our DFT code.", "cubic_cell_side_angstrom": 10.853, "positions_angstrom": {"Hf": [[6.49, 0.36, 4.11], [8.74, 3.5, 7.31], [1.03, 4.99, 9.03], [1.77, 6.12, 3.64], [7.55, 7.5, 0.15], [10.17, 0.05, 7.11], [0.47, 7.55, 0.78], [0.93, 3.02, 1.69], [4.28, 0.51, 2.06], [9.78, 1.35, 4.44], [0.97, 10.72, 2.42], [9.48, 9.56, 9.72], [1.15, 3.36, 5.73], [9.16, 5.74, 4.84], [8.13, 1.75, 1.66], [6.65, 3.62, 4.27], [2.95, 5.44, 0.5], [0.4, 8.91, 4.89], [6.26, 5.16, 1.77], [9.02, 9.22, 2.6], [8.03, 8.84, 6.0], [5.12, 8.45, 8.21], [3.56, 3.24, 3.81], [5.48, 8.47, 3.11], [9.24, 4.36, 10.6], [6.16, 10.25, 10.76], [1.76, 8.16, 8.45]], "N": [[0.66, 9.0, 10.13], [9.77, 3.04, 1.13], [9.74, 0.4, 2.48], [2.91, 2.24, 5.52], [9.59, 10.29, 5.22], [0.32, 8.85, 2.67], [2.24, 6.47, 9.73], [1.87, 7.53, 5.1], [8.11, 9.64, 0.44], [8.82, 9.55, 7.81], [7.9, 1.92, 3.91], [1.02, 9.66, 6.94], [6.01, 8.21, 9.96], [7.23, 9.29, 3.81]], "O": [[7.7, 5.28, 3.58], [10.09, 0.63, 9.26], [0.61, 1.46, 6.18], [4.84, 5.17, 0.44], [5.07, 3.15, 9.01], [7.72, 4.32, 5.9], [6.95, 3.32, 1.95], [1.82, 3.89, 10.7], [9.59, 5.12, 8.53], [10.67, 3.11, 9.24], [2.58, 10.22, 1.37], [6.43, 0.53, 1.91], [5.14, 1.95, 3.62], [0.95, 1.3, 0.37], [0.29, 6.83, 7.9], [3.53, 7.32, 7.25], [8.74, 6.85, 6.71], [2.34, 4.41, 2.34], [6.48, 7.19, 1.91], [7.78, 3.61, 9.21], [4.65, 10.29, 3.73], [9.37, 7.63, 1.33], [2.16, 6.89, 1.75], [1.77, 1.18, 8.86], [7.73, 5.48, 0.33], [10.73, 5.69, 0.0], [10.77, 5.62, 3.64], [8.99, 7.46, 9.43], [1.54, 10.61, 4.33], [2.08, 4.01, 7.56], [10.25, 4.39, 6.12], [4.35, 0.67, 10.83], [9.11, 1.8, 6.5], [9.38, 7.79, 4.54], [6.62, 10.79, 6.08], [5.16, 3.67, 5.73], [5.0, 9.4, 1.37], [0.42, 2.69, 3.75], [5.03, 4.61, 3.29], [4.39, 1.05, 7.2], [2.66, 1.82, 2.44], [4.4, 7.42, 4.46], [6.85, 1.83, 7.83], [6.98, 1.52, 10.48], [3.33, 9.38, 9.01], [2.44, 4.69, 4.86], [3.72, 9.49, 6.06], [5.87, 10.38, 8.61], [6.33, 8.14, 6.73]], "Si": [[5.93, 0.56, 7.39], [0.43, 1.67, 9.67], [3.42, 7.91, 5.68], [6.54, 2.55, 9.31], [9.53, 6.69, 8.1]], "Zr": [[2.61, 10.74, 10.26], [2.49, 0.25, 6.17], [4.01, 3.13, 7.17]]}}, "density": {"method": "The volume that VASP's r²SCAN+rVV10 gave after the learned potential's quench.", "known_error": "It was 4% from the measured density (root mean square) in 45 oxide glasses and dense films.", "g_per_cm3": 8.07}, "thermal_conductivity": {"method": "Calculated by the harmonic theory of Allen and Feldman, in r²SCAN+rVV10 without spin, by our plane-wave PAW DFT code. That relaxed the cell's atoms again at its volume, to 0.003 eV/Å, and found its force constants by perturbation theory, at 500 eV and Γ. They were interpolated to 4×4×4 wavevectors, with the long-ranged forces of the Born charges. A mode's diffusivity sums its couplings to the others by the heat flux, and we gave that sum's delta function a Gaussian's standard deviation of 1.2 meV, which is four spacings of the lower half of the modes. The modes have Bose–Einstein statistics, and the structure is frozen at every temperature. Anharmonicity, the long free paths of sound waves, any electrons' heat and a film's interfaces are left out.", "known_error": "It usually reads low, and it failed its check on films. For about 55 bulk oxide glasses at room temperature, it gave a median 0.8 of the measured value, and 0.65 to 1.1 for eight in ten. About a quarter of those were measured as diffusivities, which we multiplied by our own heat capacities. For 19 oxide and nitride films the median was 0.8 too, but that range was 0.5 to 1.6, and it predicted the changes between one laboratory's films no better than assuming none. In–Zn and In–Ga–Zn oxides read 0.45 to 0.75, and no oxide of Hf or Zr could be checked. Other temperatures are nearly unchecked, and the cold values can be much lower still, as Si₃N₄'s was at 100 K.", "at_300_k_w_per_m_k": 0.682, "along_x_y_and_z_at_300_k_w_per_m_k": [0.728, 0.649, 0.669], "by_temperature_w_per_m_k": {"100 K": 0.34, "150 K": 0.462, "200 K": 0.558, "250 K": 0.63, "300 K": 0.682, "400 K": 0.75, "500 K": 0.789, "600 K": 0.812}}, "dielectric_response": {"method": "Perturbation theory in r²SCAN+rVV10 by our DFT code, on a shifted 2×2×2 mesh, with the ions' part from the harmonic modes at Γ. One soft mode can dominate that part in a cell.", "known_error": "These weren't themselves checked against measurements. In 356 oxide cells both constants were a median 2% above those of a method in VASP, whose static constant erred by about 25% against measured oxides. That one was 1.6 to 1.8 times too high for five of nine films with much La or Zr, and only 0.4 to 0.6 of the four highest measured constants, those of Nb₂O₅, SrTa₂O₆, LaLuO₃ and a bismuth borate.", "electronic_dielectric_constant": 4.6, "static_dielectric_constant": 18.0, "mean_born_charges_e": {"Hf": 4.76, "N": -3.07, "O": -2.41, "Si": 3.61, "Zr": 4.86}}, "run_times": ["r²SCAN+rVV10 relaxation, perturbation theory with a field and Allen–Feldman sums in our DFT code (98 atoms): 740 s on 16 vCPUs (AMD EPYC)."]}